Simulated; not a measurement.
{"formula": "Y6Se5", "space_group": "C2/m", "property": "surface energy and work function", "of": {"face": "(0 0 1)", "termination": "half a plane of Se, with 3 Y at 1.61 Å beneath it as cut"}, "method": {"name": "r²SCAN+rVV10 on a slab", "program": "dft", "known_error": "In our r²SCAN tests, work functions were 0.2 eV too low on average and up to 0.7 (37 faces of 16 crystals), and five elements' mean surface energies within 21% of measurement; compounds' are untested."}, "notes": ["The surface stress is rough: in our test on one face of a metal, it went from 0.8 to 1.9 N/m with the mesh and the thickness.", "The cut leaves half of one plane on each side, and a face that ends in a whole plane can have very different values.", "The cut breaks 14.3 Y–Se (2.84 Å) bonds per nm², for the two new faces together.", "The slab is bare and stoichiometric. A learned potential (PET-OMat) chose its cut and starting positions, from which r²SCAN+rVV10 relaxed it. A reconstruction may have been missed, and no other thickness was tried."], "structure": {"cell": {"a": 6.959, "b": 12.054, "c": 6.958, "beta": 109.66}, "sites": [["Y", "4i", 0.2543, 0, 0.7513], ["Y", "8j", 0.2447, 0.3355, 0.7441], ["Se", "2a", 0, 0, 0], ["Se", "4g", 0, 0.3286, 0], ["Se", "4h", 0, 0.1651, 0.5]], "relaxed_in": "r²SCAN+rVV10", "starting_structure": "a calculated one from the Alexandria database", "slab": {"atoms": 44, "thickness_A": 13.1, "surface_cell": {"a": 6.96, "b": 12.05, "gamma": 90.0}}}, "values": {"surface_energy_J_per_m2": 1.17, "work_function_eV": 4.18, "tensile_surface_stress_averaged_over_directions_N_per_m": 1.4, "outer_atoms_move_out_from_slab_middle_A": {"Se": 0.03}}, "ground_state": {"method": "r²SCAN+rVV10", "program": "dft", "energy_above_hull_meV_per_atom": 10, "magnetic_order": "none"}, "notes_on_the_results": {"notes": ["Another cut of this face gives 1.19 J/m², as the mean of its two sides."]}, "run_times": {"this_property": ["The learned potential PET-OMat, first guess at the structure, which DFT may not use (11 atoms): 8 s on 4 vCPUs (AMD EPYC).", "The learned potential PET-OMat, screening and relaxations of candidate slabs, 3 runs (at most 112 atoms): from 29 s (1 face) to 3.0 min (17 faces) on 16 vCPUs, summing to 4.5 min.", "r²SCAN+rVV10 relaxation in a fixed cell, 4 runs (cell with vacuum): from 62 s (44 atoms, 20 k-points, 5 steps) to 2.0 min (44 atoms, 18 k-points, 5 steps) on 16 vCPUs, summing to 5.2 min.", "r²SCAN+rVV10 single point, 8 runs: from 14 s (11 atoms, 640 k-points) to 1.8 min (44 atoms, 35 k-points, cell with vacuum) on 16 vCPUs, summing to 9.0 min.", "Together these used 5.0 vCPU-hours.", "These runs were for 4 cuts of its faces together."]}}